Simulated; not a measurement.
{"formula": "Ca2VO4Cl", "space_group": "Pbcm", "property": "point defect", "of": {"defect": "O vacancy", "site": ["O", "8e", 0.464, 0.231, 0.624]}, "method": {"name": "r²SCAN supercell at one k-point, searched from several starting structures in PBEsol, corrected for its size, and set against HSE06's band edges", "program": "VASP 6.6.1, with our DFT code for the band edges and the permittivity, and pydefect 0.10.1 for the correction", "known_error": "Seven anion vacancies' levels were 0.6 eV from measured ones on average; formation energies were 0.5 eV off for Schottky and Frenkel pairs, nearly all in halides, and a like calculation of neutral oxygen vacancies was 0.8 eV off."}, "notes": ["Only the nearest neighbours are listed, so longer bonds may be left out. In such a compound of V, HSE06's gap may be too wide as well as too narrow, and the levels' depths err with it. The edges' error also passes into the formation energies of charged states, and of those with a shallow or localised carrier.", "The remaining notes are on the crystal's structure and ground state.", "In our tests on thirteen oxides of pentavalent V, the gap in r²SCAN was from 13% narrower than the measured one to 30% wider, and more often wider."], "caution": "Some of these results are doubtful; see the notes after them.", "structure": {"cell": {"a": 6.291, "b": 7.13, "c": 11.036}, "sites": [["Ca", "4c", 0.1207, 0.25, 0], ["Ca", "4d", 0.3603, 0.528, 0.25], ["V", "4c", 0.6258, 0.25, 0], ["O", "8e", 0.2107, 0.5651, 0.0286], ["O", "8e", 0.464, 0.231, 0.624], ["Cl", "4d", 0.0146, 0.808, 0.25]], "relaxed_in": "r²SCAN", "starting_structure": "a measured one from the Crystallography Open Database"}, "values": {"host_band_gap_eV": 4.93, "stable_charges": [2, 1, 0], "further_charges_may_be_stable": true, "transition_levels": [{"charges": "+2/+1", "above_valence_band_eV": 2.59, "below_conduction_band_eV": 2.34}, {"charges": "+1/0", "above_valence_band_eV": 3.33, "below_conduction_band_eV": 1.6}], "formation_energy_with_fermi_level_at_valence_band_top_eV": {"+2": -4.25, "+1": -1.66, "0": 1.67}, "formation_energy_with_fermi_level_in_mid_gap_eV": 0.68, "growth_for_these_energies": {"favours_the_defect": "most", "chemical_potentials_from_elements_at_0_K_eV": {"O": -4.0}, "in_equilibrium_with": ["solid CaO from the Materials Project", "solid Ca₄OCl₆ from the Materials Project", "solid CaV₂O₄ from the Materials Project"]}, "opposite_growth": {"chemical_potentials_from_elements_at_0_K_eV": {"O": -1.1}, "in_equilibrium_with": ["O₂ gas at 1000 K and 1 bar"], "adds_to_formation_energy_eV": 2.9}, "unpaired_electrons": {"+2": 0, "+1": 1, "0": 0}, "capture_of_a_carrier": {"charge_before": 1, "captures": "hole", "zero_phonon_line_eV": 2.59, "relaxation_energy_eV": 1.15, "mean_phonon_energy_meV": 66, "huang_rhys_factor": 17.5, "classical_barrier_to_nonradiative_capture_eV": 0.46, "emission_peak_if_radiative_eV": 1.45, "emission_width_at_300_K_eV": 0.7}}, "ground_state": {"method": "r²SCAN", "program": "our DFT code", "energy_above_hull_meV_per_atom": 0, "magnetic_order": "none"}, "notes_on_the_results": {"notes": ["Charges from +2 to 0 were calculated, in a supercell of 64 atoms whose images lie 9.5 Å apart. There, at one mean-value k-point, away from Γ, VASP relaxed seven defect structures with PBEsol, and then, with r²SCAN, the best at each charge that the defect held. A relaxation stops, often at its first step in the second functional, once it is predicted to gain under 4 meV more in the first or 8 meV in the second, and that gain is counted. One that runs out of steps may have up to 50 meV left. The size correction (after Kumagai and Oba) uses a static permittivity of 8.7 to 11.1 by axis. Of two sites it is on the one that is lowest at a charge of +2, by 0.07 eV in PBEsol. Its other charges were started only there, and on another site its levels may differ.", "Aligned by the mean electrostatic potential, HSE06's valence-band top lies 0.56 eV below r²SCAN's, and its conduction-band bottom 0.55 eV above r²SCAN's, whose gap is 3.82 eV with the supercell's settings. Unless it is said below, a deep level stays put while those edges move, so its depth changes by that edge's shift.", "At a charge of +2, one O atom nearby moves 1.2 Å, to lie between two empty sites, and then has 2 V at 1.89 to 1.92 Å and 2 Ca at 2.46 Å, while one other O atom moves 0.9 Å towards the site. At a charge of +1, with one unpaired electron and 83% of the atoms' spin on one V, one O atom nearby moves 1.1 Å, to lie between two empty sites, and then has 2 V at 1.84 to 2.06 Å and 2 Ca at 2.39 to 2.46 Å. At a charge of 0, its nearest V (at first 1.71 Å away) moves about 0.1 Å outwards.", "At a charge of +1 the defect can capture a hole from the valence-band top, which frees 2.59 eV. The atoms then move, by 2.6 amu^½ Å in mass-weighted distance, and give 1.15 eV to phonons, so the emission peaks at 1.45 eV. Of that relaxation, 0.39 eV is the correction for the cell's size, mostly for the ions' polarisation beyond it. The motion and its forces are only those within the cell. By the forces that set off that motion, the phonons' mean energy is 66 meV, and so the Huang–Rhys factor is 18. That makes the band 0.65 eV wide at half its height in the cold, and 0.70 eV at 300 K. The two states' parabolas cross 0.46 eV up, which is the classical barrier to capture without light. Any error in HSE06's gap passes into these energies. Stiff modes rule the phonons' mean energy, so the Huang–Rhys factor is a lower bound. The hole is taken from its band's edge, though by this method it first traps itself in this crystal, by 0.81 eV, which would lower the zero-phonon line by as much. In our tests in GaN, this method's emission peaks were 0.15 to 0.9 eV too low.", "No run was made at a negative charge, since the search stops where PBEsol shows no level of the defect's own for more electrons, so such a state isn't ruled out.", "Cl₂ and O₂ are taken as no richer than at 1000 K and 1 bar, and all else is at 0 K. With the Fermi level less than 2.13 eV above the valence-band top its energy is below zero, so it would form until it had pushed the Fermi level back."]}, "run_times": {"this_property": ["Our DFT code, r²SCAN single point (32 atoms, 24 k-points): 44 s on 4 vCPUs (Intel Xeon).", "Our DFT code, HSE06 single point with band energies (32 atoms, 12 k-points, bands at 1 k-point): 3.4 min on 16 vCPUs (Intel Xeon).", "Our DFT code, r²SCAN single point with band energies (32 atoms, 54 k-points, bands at 4 k-points): 11 s on 16 vCPUs (Intel Xeon).", "Our DFT code, r²SCAN DFPT Γ-point phonons, permittivity and Born charges with their ground state (32 atoms, 24 k-points, further k-points of its own for the field's response): 2.1 min on 16 vCPUs (Intel Xeon).", "pydefect, finite-size charge corrections, 9 runs: 2 to 4 s each on 4 vCPUs, summing to 29 s.", "Its runs, timed or not, include those on the perfect crystal, and any on an element, but not those behind its hull of competing phases."]}}